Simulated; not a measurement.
{"formula": "Zn2Fe(PO4)2·4H2O", "space_group": "P2_1/c", "property": "Bader charges", "method": {"name": "r²SCAN+U (U = 2.5 eV on Fe), with Bader's analysis of the density", "program": "our DFT code", "known_error": "In our tests on over 100 crystals, our DFT code's and VASP's mean charges of an element differed by 0.01 e in the median, and by about 0.3 e at most, in perchlorates, where our DFT code's match a calculation with all the electrons."}, "notes": ["Sites are numbered by element in the order of the structure's list, and are given only where an element's atoms differ by 0.05 e or more.", "A Bader charge is not an oxidation state: in a salt it's usually smaller, and in an alloy it also counts how the atoms share the space.", "Our own script averages the atoms' charges, and gives any maximum of the density on a bond between two like atoms of a non-metal or metalloid to those atoms.", "The remaining notes are on the crystal's structure and ground state.", "In our tests on oxides, the gap in r²SCAN with a U missed measured ones by 0.5 eV on average, and was about as often too wide as too narrow.", "r²SCAN+U can choose the wrong magnetic order, or give one to a crystal that really has none."], "caution": "The crystal's structure or ground state is in some doubt; see the notes after the results.", "structure": {"cell": {"a": 10.266, "b": 5.076, "c": 10.583, "beta": 120.8}, "sites": [["Zn", "4e", 0.5019, 0.1868, 0.1469], ["Fe", "2a", 0, 0, 0], ["H", "4e", 0.0481, 0.2077, 0.2986], ["H", "4e", 0.0593, 0.5444, 0.1632], ["H", "4e", 0.169, 0.6053, 0.9827], ["H", "4e", 0.2401, 0.6277, 0.468], ["P", "4e", 0.3105, 0.2077, 0.3106], ["O", "4e", 0.0164, 0.1872, 0.371], ["O", "4e", 0.1422, 0.2358, 0.1907], ["O", "4e", 0.185, 0.7104, 0.5107], ["O", "4e", 0.3378, 0.1328, 0.9459], ["O", "4e", 0.351, 0.5802, 0.8479], ["O", "4e", 0.4145, 0.1609, 0.759]], "relaxed_in": "r²SCAN+U (U = 2.5 eV on Fe)", "starting_structure": "a calculated one from the Materials Project"}, "values": {"mean_charges_e": {"Zn": 1.41, "Fe": 1.57, "H": 0.63, "P": 3.88, "O": -1.44}, "charges_of_unlike_sites_e": {"O1": -1.27, "O2": -1.54, "O3": -1.26, "O4": -1.52, "O5": -1.52, "O6": -1.49}, "mean_basin_volumes_Å3": {"Zn": 10.4, "Fe": 9.8, "H": 1.8, "P": 2.8, "O": 15.5}}, "ground_state": {"method": "r²SCAN+U", "program": "our DFT code", "energy_above_hull_meV_per_atom": 4, "magnetic_order": "ferromagnetic", "kind_of_order_is_decided_in_this_method": false}, "notes_on_the_results": {"notes": ["The remaining notes are on the crystal's structure and ground state.", "The magnetic order is undecided, since the lowest states are too close to rank with confidence."]}, "run_times": {"this_property": ["Our DFT code, r²SCAN+U single point with Bader charges (50 atoms, 96 k-points, spin-polarised): 72 s on 16 vCPUs (AMD EPYC)."]}}